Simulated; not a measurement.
{"formula": "Sr2CuZnO2Se2", "space_group": "P3m1", "property": "surface energy and work function", "of": {"face": "(1 0 -1 1)", "terminations": ["O, with Sr at 0.34 Å beneath it as cut", "Zn, with Se at 0.32 Å beneath it as cut"]}, "method": {"name": "r²SCAN on a slab", "program": "dft", "known_error": "In our r²SCAN tests on four faces of Fe and Ni, work functions were 0.25 to 1.0 eV too low, and Fe's mean surface energy matched measurement; other magnets' are untested."}, "notes": ["The slab was started in the crystal's magnetic order, and no other was tried at the face.", "The surface stress is rough: in our test on one face of a metal, it went from 0.8 to 1.9 N/m with the mesh and the thickness.", "The cut breaks 6.2 Sr–Se (3.33 to 3.34 Å), 4.1 Sr–O (2.40 to 2.42 Å), 2.1 Cu–Se (2.44 Å) and 2.1 Zn–Se (2.49 Å) bonds per nm², for the two new faces together.", "The slab's two sides differ, so its energy and stress are their means, and any pair of numbers is in the order of the terminations.", "The slab is bare and stoichiometric. A learned potential (PET-OMat) chose its cut and starting positions, from which r²SCAN relaxed it, with its middle held. A reconstruction may have been missed, and no other thickness was tried.", "The remaining notes are on the crystal's structure and ground state.", "r²SCAN binds monovalent Cu in oxides too weakly against divalent Cu and the metal, by about 0.1 eV for each Cu atom in our test against measurement. So it makes Cu₂O unstable against CuO and Cu, though the real one is stable."], "caution": "The crystal's structure or ground state is in some doubt; see the notes after the results.", "values": {"mean_surface_energy_J_per_m2": 0.67, "work_function_eV": [3.35, 5.11], "mean_tensile_surface_stress_averaged_over_directions_N_per_m": -0.4, "outer_atoms_move_out_from_slab_middle_A": [{"O": -0.22}, {"Zn": -0.6}]}, "structure": {"cell": {"a": 4.001, "c": 11.68}, "sites": [["Sr", "1a", 0, 0, 0], ["Sr", "1b", "1/3", "2/3", 0.4915], ["Cu", "1c", "2/3", "1/3", 0.219], ["Zn", "1c", "2/3", "1/3", 0.7139], ["O", "1c", "2/3", "1/3", 0.057], ["O", "1c", "2/3", "1/3", 0.5519], ["Se", "1a", 0, 0, 0.2851], ["Se", "1b", "1/3", "2/3", 0.7942]], "relaxed_in": "r²SCAN", "starting_structure": "a calculated one from the Open Quantum Materials Database", "slab": {"atoms": 32, "thickness_A": 13.3, "surface_cell": {"a": 4.0, "b": 12.35, "gamma": 80.7}}}, "ground_state": {"method": "r²SCAN", "program": "dft", "energy_above_hull_meV_per_atom": 53, "magnetic_order": "ferromagnetic", "kind_of_order_is_decided_in_this_method": false}, "notes_on_the_results": {"notes": ["Another cut of this face gives 0.76 J/m², as the mean of its two sides.", "The remaining notes are on the crystal's structure and ground state.", "The magnetic order is undecided, since the lowest states are too close to rank with confidence. DFT often gives a metal weak moments that the real one lacks, so this one's may not be real."]}, "run_times": {"this_property": ["The learned potential PET-OMat, first guess at the structure, which DFT may not use (8 atoms): 9 s on 4 vCPUs (Intel Xeon).", "The learned potential PET-OMat, screening and relaxations of candidate slabs, 3 runs (at most 96 atoms): from 44 s (1 face) to 7.2 min (13 faces) on 16 vCPUs, summing to 9.4 min.", "r²SCAN relaxation in a fixed cell, 6 runs (spin-polarised, cell with vacuum): from 10 s (8 atoms, 81 k-points, 5 steps) to 10 min (64 atoms, 15 k-points, 9 steps) on 16 vCPUs (AMD EPYC), summing to 17 min.", "r²SCAN single point, 7 runs (spin-polarised): from 31 s (8 atoms, 1,176 k-points) to 8.9 min (64 atoms, 35 k-points, cell with vacuum) on 16 vCPUs, summing to 24 min.", "r²SCAN single point, 3 runs (8 atoms): from 12 s (196 k-points, cell with vacuum) to 34 s (1,176 k-points) on 4 vCPUs, summing to 77 s.", "Together these used 13 vCPU-hours.", "These runs were for 5 cuts of its faces together."]}}